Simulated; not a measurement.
{"formula": "Ag3CdF6", "space_group": "P2_1/c", "property": "relaxed structure and formation energy", "method": {"name": "r²SCAN", "program": "dft", "known_error": "On oxides and halides in our tests, it missed measured formation enthalpies by 0.07 eV per atom and volumes by 1% on average. Its competing phases and elements may have used any of our builds. Put on one zero, their energies agreed within 0.13 meV per atom in nine of ten, but about one magnetic run in fifty ended in another state."}, "notes": ["A learned potential took the relaxation's first steps, and DFT finished it. No distortion of lower symmetry was looked for, except any that an order of spins or orbitals brings, so the crystal may be unstable against one.", "The hull is built from a list of measured and predicted phases of these elements, in the same method. Most of those were relaxed by a learned potential and then loosely by DFT, which in a few left the potential's cell as it was.", "In our tests the cohesive energies of 22 transition metals missed by 0.4 eV per atom on average, and a compound carries its elements' errors in proportion.", "A label such as Ag1 counts that element's sites, in the structure's order.", "The formation energy is relative to fcc Ag, hcp Cd and F₂ molecules.", "Our list of phases has no other structure of this formula, so none was compared.", "Its gap is called direct or indirect in the zone of the magnetic cell, which is twice as large as the crystal's primitive cell and folds its bands.", "r²SCAN can choose the wrong magnetic order, or give one to a crystal that really has none."], "caution": "Some of these results are doubtful; see the notes after them.", "values": {"formation_energy_eV_per_atom": -1.58, "energy_above_hull_meV_per_atom": 37, "cohesive_energy_eV_per_atom": 3.07, "band_gap_eV": 0.34, "gap_is_direct": true, "least_direct_gap_eV": 0.34, "density_g_per_cm3": 6.19, "volume_Å3_per_atom": 14.75, "magnetic_order": "antiferromagnetic", "kind_of_order_is_decided_in_this_method": true, "net_moment_μB_per_formula_unit": 0.0, "dimensions_of_bonding": 3, "is_polar": false, "nearest_neighbours_Å": {"Ag–F": 2.12, "Cd–F": 2.18}, "neighbours": {"Ag1": "6 F (2 at 2.12, 2 at 2.15 and 2 at 2.54 Å) [AgF₆ octahedron, uneven bonds, angles 81 to 99°]", "Ag2": "6 F at 2.36 to 2.68 Å [distorted AgF₆ trigonal prism; 2 more F at 3.18 to 3.22 Å]", "Cd": "6 F (2 at 2.18, 2 at 2.25 and 2 at 2.26 Å) [CdF₆ octahedron, angles 85 to 95°]", "F1": "3 Ag (1 at 2.12, 1 at 2.40 and 1 at 2.68 Å) and 1 Cd at 2.26 Å", "F2": "3 Ag (1 at 2.15, 1 at 2.41 and 1 at 2.60 Å) and 1 Cd at 2.25 Å", "F3": "1 Cd at 2.18 Å and 3 Ag (1 at 2.36, 1 at 2.37 and 1 at 2.54 Å)"}, "shortest_distances_of_other_pairs_Å": {"Ag–Ag": 3.39, "Ag–Cd": 3.4}, "lowest_mixture_of_other_formulas": [{"formula": "Ag3F4", "space_group": "I-42d", "share_of_atoms": 0.7, "formation_energy_eV_per_atom": -1.241, "structure_is_by_analogy": true}, {"formula": "CdF2", "space_group": "Fm-3m", "share_of_atoms": 0.3, "formation_energy_eV_per_atom": -2.495, "structure_is_from": "the Materials Project"}], "energy_above_that_mixture_meV_per_atom": 37}, "structure": {"cell": {"a": 5.601, "b": 5.944, "c": 10.552, "beta": 122.89}, "sites": [["Ag", "2a", 0, 0, 0], ["Ag", "4e", 0.224, 0.0683, 0.7486], ["Cd", "2d", 0.5, 0, 0.5], ["F", "4e", 0.1059, 0.2048, 0.4277], ["F", "4e", 0.2264, 0.6903, 0.4247], ["F", "4e", 0.4018, 0.0623, 0.2727]], "relaxed_in": "r²SCAN", "before_relaxation": {"source": "a calculated one from the Alexandria database", "space_group": "P2_1/c", "cell": {"a": 5.74, "b": 6.016, "c": 10.737, "beta": 121.33}, "sites": [["Ag", "2a", 0, 0, 0], ["Ag", "4e", 0.2102, 0.0739, 0.7354], ["Cd", "2d", 0.5, 0, 0.5], ["F", "4e", 0.11, 0.1999, 0.4207], ["F", "4e", 0.2143, 0.7031, 0.4091], ["F", "4e", 0.4376, 0.0913, 0.2796]]}}, "notes_on_the_results": {"notes": ["Through its 6 F, Ag1 shares edges with 4 Ag, and corners with 4 Ag (Ag–F–Ag 98 to 126°) and 6 Cd. Through its 6 F, Ag2 shares edges with 4 Ag and 2 Cd, and corners with 4 Ag (Ag–F–Ag 98 to 130°) and 2 Cd. Through its 6 F, Cd shares edges with 4 Ag, and corners with 10 Ag.", "Without a U, the gap in r²SCAN of a compound with moments on an open d shell can be several times too narrow."]}, "run_times": {"relaxation_and_ground_state": ["The learned potential PET-MAD, first guess at the structure, which DFT may not use (20 atoms): 10 s on 4 vCPUs (AMD EPYC).", "r²SCAN single point, 2 runs (20 atoms): 16 s (75 k-points, light settings) and 28 s (36 k-points, spin-polarised) on 4 vCPUs (Intel Xeon).", "r²SCAN single point, 15 runs (spin-polarised): from 9 s (20 atoms, 64 k-points, light settings) to 72 s (40 atoms, 80 k-points) on 16 vCPUs (Intel Xeon), summing to 8.6 min.", "r²SCAN relaxation (20 atoms, 140 k-points, spin-polarised, 9 steps): 91 s on 16 vCPUs (Intel Xeon).", "r²SCAN single point with band energies, 2 runs (40 atoms, 80 k-points, spin-polarised): 94 s (bands at 5 k-points) and 4.6 min (bands at 90 k-points) on 16 vCPUs (Intel Xeon).", "Together these used 4.4 vCPU-hours."]}}